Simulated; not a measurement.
{"fragment": "Ti(NH3)Cp", "formula": "TiC5H8N", "abbreviations": {"Cp": "cyclopentadienyl, C5H5"}, "face": "TiN(100)", "about": "Part of a network of reactions for the thermal atomic layer deposition of TiN on itself. The slab was cut from the crystal at rev-vdW-DF2's lattice (a = 4.230 Å), and is 6.4 Å thick, with its lowest 50% of atoms held and N and Ti outermost. In rev-vdW-DF2 it had the lowest surface energy of 6 endings with the film's own formula, of 6 low-index faces that aren't polar, each in its smallest cell. In rev-vdW-DF2's tests of this slab with Cl, CO and an adatom, a finer k-mesh than the energies' moved an energy of adsorption by up to 0.03 eV (1.4%), a wider cell (where the site was the same) by 0.010 eV (0.5%), and more held layers by 0.12 eV (6.2%), where the percentages are of those energies' mean size. Its low work function can bring the program's warning of density in the vacuum, but 7.5 Å more vacuum moved the energies of NH₃, NH₂ and Br by under 0.001 eV (0.1% of their binding). Vibrations are taken on a rigid slab, so by the reduced mass the stretch of a bond to one of its N, other than H's, can be a quarter or more too low.", "method": "Plane-wave PAW DFT. rev-vdW-DF2 made the structures and vibrations, from starts that learned potentials proposed, and r²SCAN+rVV10, optB88-vdW and RPBE are single points on those structures. optB88-vdW is close kin to rev-vdW-DF2, so their agreement shows little, and RPBE has no dispersion, so it binds large fragments too weakly. A star marks what is adsorbed. Each fragment is alone in its cell on a clean face, where a film that grows is crowded and rough. Energies are electronic, with no zero-point energy unless they say so. The slab is Ti48N48, with its lowest 48 atoms held, in a cell of 1.07 nm² by 25 Å, with a dipole correction. Its k-mesh is 2×2 shifted for structures and 3×3 for energies, which are extrapolated from a Gaussian smearing of 0.2 eV. Each energy had a search for lower electronic states. rev-vdW-DF2's also tested for a magnet, and the other methods have spin only where it found one. Free molecules and solids were relaxed in rev-vdW-DF2 too, in cells and meshes of their own, and each method has one cutoff for them and the slab. Atoms count as bonded within 1.22 times the sum of their covalent radii plus 0.1 Å, and hollows of different stacking aren't told apart. Wavenumbers are with the slab held still, so by the reduced mass the stretch of a bond to one of its atoms is too low, by up to about half where that atom is much the lighter.", "search": "The learned potential PET-MAD relaxed 112 starts, which were made by docking it at random sites. It then tried 96 changes to the lowest. Another learned potential relaxed 144 more starts. DFT relaxed 4 of the proposed structures.", "known_errors": ["Against 9 binding energies of H, O and small molecules on Ru, Rh and Ir, derived from measurements, the mean absolute error was 0.33 eV (29% of the mean size) in rev-vdW-DF2, 0.49 (43%) in r²SCAN+rVV10, 0.33 (29%) in optB88-vdW and 0.29 (25%) in RPBE. In rev-vdW-DF2, all of them were too strong. RPBE's error is mostly that of NH₃ and two alkanes, which it binds too weakly or not at all. In rev-vdW-DF2, 7 differences between them of over 0.2 eV (0.61 on average) were 25% off, and 100% had the right sign. So rev-vdW-DF2 missed our pass mark (0.2 eV and 25%, with differences under 50% off and 85% right in sign). Trends between faces are barely tested. No measured case had a halogen, a precursor or a large ligand, or was on Mo or a compound.", "In all 26 whole reactions that were checked against tabulated enthalpies (of metal halides, carbonyls and RuO₄), all four methods put the way from the gaseous precursor to the film too far uphill, by a mean 1.6 to 1.9 eV a molecule (47% to 57% of the mean size). Their spread doesn't show this error, and how it's shared among the steps is unknown.", "A random 75 early fragments were searched again, about three times as hard and from another seed. In rev-vdW-DF2 that found a state over 0.1 eV lower (3% of a mean formation energy) in 6 of them, by at most 0.8 eV. The larger ones among them had had about 50 to 65 starts on PET-MAD, where later ones have 112."], "formation_energy_eV": {"reaction": "Ti(solid) + 5 CH4(g) + NH3(g) → Ti(NH3)(Cp)* + 7.5 H2(g)", "rev-vdW-DF2": 4.13, "r²SCAN+rVV10": 4.62, "optB88-vdW": 3.98, "RPBE": 6.22, "range": "2.24 eV, 47% of their mean size (0.64 eV without RPBE)", "signs": "agree"}, "in_rev-vdW-DF2": {"bonded": "Ti to 1 N and 4 Ti", "bonds_to_the_slab_Å": {"Ti1–N(s)": [1.94], "Ti1–Ti(s)": [2.9, 2.98, 2.98, 3.03]}, "own_bonds_Å": {"Ti1–C2": 2.33, "Ti1–C4": 2.41, "C2–C4": 1.42, "Ti1–C6": 2.41, "C4–C6": 1.42, "Ti1–C8": 2.33, "C6–C8": 1.42, "Ti1–C10": 2.27, "C2–C10": 1.44, "C8–C10": 1.44, "Ti1–N12": 2.25}, "bader_charge_e": 0.43, "bader_charges_e": {"Ti1": 1.19, "C2": -0.16, "C4": -0.15, "C6": -0.15, "C8": -0.16, "C10": -0.28, "N12": -1.15}, "work_function_eV": {"clean": 3.17, "with_it": 2.71}, "d_band_centre_of_the_bonded_atoms_when_clean_eV": 0.79, "largest_move_of_a_slab_atom_Å": 0.11, "wavenumbers_cm-1": "47 54 75 88 124 134 156 209 243 279 327 356 379 515 584 588 648 732 744 785 800 819 861 884 971 977 1028 1043 1093 1225 1245 1316 1353 1398 1406 1560 1563 2990 3046 3101 3116 3148 3151 3300 3380", "structure_Å": "Ti1 0.00 0.00 1.92; C2 -0.83 -1.76 3.19; H3 -1.79 -2.23 2.99; C4 -0.57 -0.74 4.14; H5 -1.32 -0.24 4.75; C6 0.82 -0.47 4.14; H7 1.32 0.29 4.74; C8 1.45 -1.30 3.18; H9 2.52 -1.37 2.98; C10 0.43 -2.13 2.60; H11 0.61 -3.05 2.03; N12 -0.43 2.13 2.50; H13 -1.27 2.03 3.09; H14 -0.60 2.98 1.92; H15 0.37 2.36 3.10; Ti(s) -2.14 -0.55 -0.09; Ti(s) 0.44 -2.23 -0.08; Ti(s) 2.18 0.32 -0.09; Ti(s) -0.40 2.00 -0.14; N(s) 0.02 -0.10 -0.02"}, "run_times": ["a search for a fragment's poses with the learned potential PET-MAD (111 atoms): 805 s on 16 vCPUs (AMD EPYC).", "relaxations with a learned potential, and not DFT (111 atoms): 33 s on one shared H100.", "rev-vdW-DF2 relaxation of a slab, 5 runs (96 to 111 atoms): 72 to 2,003 s each on 16 vCPUs (AMD EPYC, Intel Xeon).", "rev-vdW-DF2 single point on a slab, with a search for lower electronic states, 3 runs (96 to 111 atoms): 53 to 560 s each on 16 vCPUs (AMD EPYC, Intel Xeon).", "r²SCAN+rVV10 single point on a slab, with a search for lower electronic states, 2 runs (96 to 111 atoms): 141 to 314 s each on 16 vCPUs (AMD EPYC).", "optB88-vdW single point on a slab, with a search for lower electronic states, 2 runs (96 to 111 atoms): 53 to 143 s each on 16 vCPUs (AMD EPYC, Intel Xeon).", "RPBE single point on a slab, with a search for lower electronic states, 2 runs (96 to 111 atoms): 125 to 169 s each on 16 vCPUs (Intel Xeon).", "rev-vdW-DF2 force constants of an adsorbate by finite differences in the DFT code, 3 runs (111 atoms): 609 to 1,595 s each on 16 vCPUs (AMD EPYC, Intel Xeon)."]}